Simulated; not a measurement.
{"property": "energy of a planar fault", "host": "NiAl", "host_structure": "B2", "fault": "antiphase boundary on (1 1 0), with a shift of 1/2[1 -1 1]", "condition": "−2% of biaxial strain", "series": ["The antiphase boundary on (1 1 0), with a shift of 1/2[1 -1 1] in B2 NiAl, by biaxial strain"], "definition": "The energy is the excess over the perfect crystal, for each unit of the fault's area. As it relaxed, its two sides moved 0.8 Å sideways from the ideal structure's. The strain lies in the fault's plane, and the crystal is free along the normal.", "method": "r²SCAN, with plane waves and PAW, in a periodic cell of 24 atoms with no vacuum, and one fault in its 25 Å. Its structure was searched for in the unstrained neutral crystal. The learned potential PET-MAD relaxed 4 shaken starts, and 4 in cells doubled in the plane. r²SCAN relaxed the ideal structure, the potential's lowest and a shake of the best, with the atoms and the cell's third vector free. No atom was added or removed. The best was then shaken and relaxed again with the biaxial strain, so a quite different form that this favours would be missed. The plane waves faded out smoothly about a cutoff of 480 eV, with Gaussian smearing of 0.2 eV, and energies are taken to zero width. It was relaxed on 15×10×2 (generalised) k-points, and its energy is on 29×21×4 (generalised). The DFT code's search for lower electronic states ran on each final structure, and included magnetic ones. PBEsol, RPBE and LDA repeated it as single points on r²SCAN's structures, at 360, 360 and 360 eV. The structures were scaled by 0.999 for PBEsol, 1.018 for RPBE and 0.989 for LDA, which brings the pure host to that functional's own volume. There is no spin–orbit coupling, and no vibration or temperature. Neighbours are listed out to 3.03 Å, or to 1.22 times the nearest one's distance if that is more.", "known_errors": "This method missed its check against measurements. On 15 faults in eight ordered metals the median error was 41% (57 mJ/m²), 13 were too high, seven of them twofold or more, and only 52 of 75 pairs were in the right order. Cells half as long again moved 14 faults' energies by 1.2 mJ/m² (0.5%) on average, and at most by 9 (2.5%). A search with about three times the starts changed none of 19 boundaries drawn at random. A metal's expansion is an estimate, corrected by the finer mesh's stress and a guessed stiffness, and can differ by 0.05 Å from its relaxed structure's. The effect of strain or of carriers hasn't been checked against measurements.", "fault_energy_mJ_per_m2": {"r2SCAN": 559, "PBEsol": 526, "RPBE": 459, "LDA": 553}, "agreement": "The methods agree on the sign. They span 100, or 19% of their mean size.", "at_the_fault_r2SCAN": {"energy_for_each_cell_of_the_plane_meV": 388.8, "area_of_that_cell_ang2": 11.14, "on_the_coarser_mesh_mJ_per_m2": 559, "expansion_along_the_normal_ang": 0.09, "nearest_inequivalent_atoms": [{"element": "Al", "height_ang": -5.15, "neighbours_ang": "2 Ni at 2.427, 2 Ni at 2.434, 4 Ni at 2.486, 2 Al at 2.807, 3 Al at 2.847, 1 Al at 2.881", "bader_charge_e": 2.01}, {"element": "Ni", "height_ang": -5.14, "neighbours_ang": "2 Al at 2.427, 2 Al at 2.434, 4 Al at 2.487, 2 Ni at 2.807, 1 Ni at 2.825, 1 Ni at 2.859, 2 Ni at 2.867", "bader_charge_e": -2.0}, {"element": "Ni", "height_ang": -3.1, "neighbours_ang": "4 Al at 2.431, 2 Al at 2.453, 2 Al at 2.486, 2 Ni at 2.807, 1 Ni at 2.825, 1 Ni at 2.848, 1 Ni at 2.859, 1 Ni at 2.866", "bader_charge_e": -2.07}, {"element": "Al", "height_ang": -3.09, "neighbours_ang": "4 Ni at 2.431, 2 Ni at 2.474, 2 Ni at 2.486, 2 Al at 2.807, 2 Al at 2.817, 1 Al at 2.847, 1 Al at 2.881", "bader_charge_e": 2.03}, {"element": "Al", "height_ang": -1.09, "neighbours_ang": "2 Ni at 2.427, 2 Ni at 2.435, 2 Ni at 2.453, 1 Ni at 2.511, 2 Al at 2.731, 2 Al at 2.807, 2 Al at 2.817", "bader_charge_e": 1.91}, {"element": "Ni", "height_ang": -1.05, "neighbours_ang": "2 Al at 2.427, 2 Al at 2.435, 2 Al at 2.474, 1 Al at 2.511, 2 Ni at 2.666, 2 Ni at 2.807, 1 Ni at 2.848, 1 Ni at 2.859", "bader_charge_e": -1.88}, {"element": "Ni", "height_ang": 1.09, "neighbours_ang": "2 Al at 2.427, 2 Al at 2.435, 2 Al at 2.474, 1 Al at 2.511, 2 Ni at 2.666, 2 Ni at 2.807, 1 Ni at 2.848, 1 Ni at 2.859", "bader_charge_e": -1.88}, {"element": "Ni", "height_ang": 5.18, "neighbours_ang": "2 Al at 2.427, 2 Al at 2.434, 4 Al at 2.487, 2 Ni at 2.807, 1 Ni at 2.825, 1 Ni at 2.859, 2 Ni at 2.867", "bader_charge_e": -2.0}]}, "perfect_crystal_r2SCAN": {"space_group": "Pm-3m (221)", "unstrained_cell_to_which_the_indices_refer": {"a_ang": 2.864, "b_ang": 2.864, "c_ang": 2.864, "alpha": 90.0, "beta": 90.0, "gamma": 90.0}, "bulk_modulus_at_fixed_shape_and_sites_GPa": 176, "stress_xx_yy_zz_GPa_tension_positive": [-6.5, -9.7, 0.0], "atoms": [{"element": "Ni", "neighbours_ang": "4 Al at 2.431, 4 Al at 2.485, 2 Ni at 2.807, 4 Ni at 2.854", "bader_charge_e": -2.02}, {"element": "Al", "neighbours_ang": "4 Ni at 2.431, 4 Ni at 2.485, 2 Al at 2.807, 4 Al at 2.854", "bader_charge_e": 2.02}]}, "structure_r2SCAN": {"space_group": "C2/m (12)", "cell_ang": [[2.807, 0.0, 0.0], [0.0, 3.969, 0.0], [-1.403, -2.781, 24.69]], "atoms_ang": ["Ni -0.002 2.392 0.975", "Al 1.401 0.407 0.974", "Ni -0.002 0.404 3.027", "Al 1.401 2.389 3.023", "Ni -0.002 2.393 5.069", "Al 1.401 0.408 5.078", "Ni -0.002 0.415 7.133", "Al 1.401 2.395 7.120", "Ni -0.002 2.370 9.172", "Al 1.401 0.385 9.185", "Ni -0.002 0.378 11.222", "Al 1.401 2.367 11.184", "Ni 1.401 -0.358 13.366", "Al -0.002 1.621 13.404", "Ni 1.401 1.619 15.416", "Al -0.002 -0.366 15.403", "Ni 1.401 -0.395 17.456", "Al -0.002 1.594 17.468", "Ni 1.401 1.596 19.519", "Al -0.002 -0.389 19.510", "Ni 1.401 -0.384 21.561", "Al -0.002 1.599 21.565", "Ni 1.401 1.597 23.613", "Al -0.002 -0.387 23.614"]}, "run_times": ["r²SCAN relaxation of the perfect crystal, in the DFT code (2 atoms): 16 s on 8 vCPUs (AMD EPYC).", "a search of a boundary's structures on the learned potential PET-MAD (24 atoms): 40 s on 16 vCPUs (AMD EPYC).", "r²SCAN relaxation of a fault, with single points of it and of the perfect crystal, in the DFT code (24 atoms): 543 s on 16 vCPUs (AMD EPYC).", "r²SCAN relaxation of a fault under its strain or carriers, with single points of it and of the perfect crystal, in the DFT code (24 atoms): 1,628 s on 16 vCPUs (Intel Xeon).", "PBEsol search for the perfect crystal's volume, in the DFT code (2 atoms): 5 s on 8 vCPUs (AMD EPYC).", "PBEsol single points on r²SCAN's structures, in the DFT code (24 atoms): 194 s on 16 vCPUs (AMD EPYC).", "RPBE search for the perfect crystal's volume, in the DFT code (2 atoms): 7 s on 8 vCPUs (AMD EPYC).", "RPBE single points on r²SCAN's structures, in the DFT code (24 atoms): 244 s on 16 vCPUs (AMD EPYC).", "LDA search for the perfect crystal's volume, in the DFT code (2 atoms): 6 s on 8 vCPUs (AMD EPYC).", "LDA single points on r²SCAN's structures, in the DFT code (24 atoms): 247 s on 16 vCPUs (Intel Xeon)."]}